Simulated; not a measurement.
{"formula": "LiHfO(PO4)", "space_group": "C2/c", "property": "relaxed structure and formation energy", "method": {"name": "r²SCAN", "program": "dft", "known_error": "On oxides and halides in our tests, it missed measured formation enthalpies by 0.07 eV per atom and volumes by 1% on average. Its competing phases and elements may have used any of our builds. Put on one zero, their energies agreed within 0.13 meV per atom in nine of ten, but about one magnetic run in fifty ended in another state."}, "notes": ["A learned potential took the relaxation's first steps, and DFT finished it. No distortion of lower symmetry was looked for, except any that an order of spins or orbitals brings, so the crystal may be unstable against one.", "The values with spin–orbit coupling rest on a further run, with no atom moved. All the others leave it out.", "The hull is built from a list of measured and predicted phases of these elements, in the same method. Most of those were relaxed by a learned potential and then loosely by DFT, which in a few left the potential's cell as it was.", "In our tests the cohesive energies of 22 transition metals missed by 0.4 eV per atom on average, and a compound carries its elements' errors in proportion.", "A label such as O1 counts that element's sites, in the structure's order.", "The formation energy is relative to bcc Li, hcp Hf, black P (measured enthalpies usually start from red P or else from white P, which lies higher) and O₂ molecules.", "Our list of phases has no other structure of this formula, so none was compared.", "The gap in r²SCAN is typically 20 to 30% too narrow, by our tests."], "values": {"formation_energy_eV_per_atom": -2.995, "energy_above_hull_meV_per_atom": 38, "cohesive_energy_eV_per_atom": 6.19, "band_gap_eV": 5.54, "gap_is_direct": false, "least_direct_gap_eV": 5.56, "density_g_per_cm3": 4.96, "volume_Å3_per_atom": 12.4, "magnetic_order": "none", "formation_energy_with_spin_orbit_eV_per_atom": -2.994, "band_gap_with_spin_orbit_eV": 5.5, "least_direct_gap_with_spin_orbit_eV": 5.53, "dimensions_of_bonding": 3, "is_polar": false, "nearest_neighbours_Å": {"P–O": 1.53, "Li–O": 1.84, "Hf–O": 2.0}, "neighbours": {"Li": "5 O (1 at 1.84, 2 at 2.00 and 2 at 2.56 Å)", "Hf": "6 O (2 at 2.00, 2 at 2.10 and 2 at 2.11 Å) [HfO₆ octahedron, angles 87 to 93°]", "P": "4 O (2 at 1.53 and 2 at 1.54 Å)", "O1": "1 Li at 1.84 Å and 2 Hf at 2.00 Å", "O2": "1 P at 1.53 Å, 1 Hf at 2.10 Å (P–O–Hf 141°) and 1 Li at 2.56 Å", "O3": "1 P at 1.54 Å, 1 Li at 2.00 Å and 1 Hf at 2.11 Å"}, "shortest_distances_of_other_pairs_Å": {"Li–P": 2.56, "Li–Hf": 3.16, "Hf–Hf": 3.76, "Li–Li": 3.99}, "lowest_mixture_of_other_formulas": [{"formula": "LiHf2(PO4)3", "space_group": "P2_1/c", "share_of_atoms": 0.562, "formation_energy_eV_per_atom": -2.975, "structure_is_by_analogy": true}, {"formula": "Li3PO4", "space_group": "Pmn2_1", "share_of_atoms": 0.25, "formation_energy_eV_per_atom": -2.588, "structure_is_from": "the Materials Project"}, {"formula": "HfO2", "space_group": "P2_1/c", "share_of_atoms": 0.188, "formation_energy_eV_per_atom": -3.802, "structure_is_from": "the Materials Project"}], "energy_above_that_mixture_meV_per_atom": 38}, "structure": {"cell": {"a": 7.548, "b": 7.986, "c": 7.51, "beta": 118.8}, "sites": [["Li", "4e", 0, 0.3186, 0.25], ["Hf", "4a", 0, 0, 0], ["P", "4e", 0, 0.6392, 0.25], ["O", "4e", 0, 0.0879, 0.25], ["O", "8f", 0.018, 0.2511, 0.5917], ["O", "8f", 0.1813, 0.4811, 0.8527]], "relaxed_in": "r²SCAN", "before_relaxation": {"source": "a calculated one from the Alexandria database", "space_group": "C2/c", "cell": {"a": 7.58, "b": 8.071, "c": 7.549, "beta": 118.64}, "sites": [["Li", "4e", 0, 0.3192, 0.25], ["Hf", "4a", 0, 0, 0], ["P", "4e", 0, 0.6413, 0.25], ["O", "4e", 0, 0.086, 0.25], ["O", "8f", 0.0202, 0.2488, 0.5926], ["O", "8f", 0.1816, 0.4785, 0.854]]}}, "notes_on_the_results": {"notes": ["Through its 5 O, Li shares edges with 2 Hf and 1 P, and corners with 2 Hf and 2 P. Through its 6 O, Hf shares edges with 2 Li, and corners with 2 Li, 2 Hf (Hf–O–Hf 139°) and 4 P. Through its 4 O, P shares an edge with 1 Li, and corners with 2 Li and 4 Hf.", "No moments survive from a start with parallel spins.", "The band gap is indirect, from a point near k = (0.5, 0, 0) to Γ. The least direct gap lies at Γ. Here k is in the reciprocal axes of the conventional cell."]}, "run_times": {"relaxation_and_ground_state": ["The learned potential PET-MAD, first guess at the structure, which DFT may not use (16 atoms): 17 s on 4 vCPUs (AMD EPYC).", "r²SCAN single point, 3 runs (16 atoms): from 11 s (32 k-points) to 27 s (180 k-points) on 4 vCPUs (Intel Xeon), summing to 54 s.", "r²SCAN relaxation (16 atoms, 45 k-points, 5 steps): 8 s on 16 vCPUs (Intel Xeon).", "r²SCAN single point with band energies (16 atoms, 45 k-points, bands at 78 k-points): 9 s on 16 vCPUs (Intel Xeon).", "r²SCAN single point with band energies (16 atoms, 45 k-points, bands at 21 k-points): 12 s on 4 vCPUs (Intel Xeon).", "r²SCAN+SOC single point with band energies (16 atoms, 32 k-points, bands at 11 k-points): 10 s on 16 vCPUs (Intel Xeon).", "Together these used 13 vCPU-minutes."]}}